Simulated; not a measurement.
{"formula": "RbBiMnCl6", "space_group": "P-31c", "property": "relaxed structure and formation energy", "method": {"name": "r²SCAN+U+rVV10 (U = 1.7 eV on Mn)", "program": "dft", "known_error": "On oxides and halides with a U in our tests, it missed measured formation enthalpies by 0.03 eV per atom and volumes by 2% on average. Its competing phases and elements may have used any of our builds. Put on one zero, their energies agreed within 0.13 meV per atom in nine of ten, but about one magnetic run in fifty ended in another state."}, "notes": ["A learned potential took the relaxation's first steps, and DFT finished it. No distortion of lower symmetry was looked for, except any that an order of spins or orbitals brings, so the crystal may be unstable against one.", "The values with spin–orbit coupling rest on a further run, with no atom moved and the spins started along c. All the others leave it out. In our tests on four compounds of Pb, formation energies lay 0.12 eV per atom below measured enthalpies on average without the coupling, and 0.03 below with it.", "The hull is built from a list of measured and predicted phases of these elements, in the same method. Most of those were relaxed by a learned potential and then loosely by DFT, which in a few left the potential's cell as it was.", "The energies of the metals with a U, and of O₂, F₂ and Cl₂, each have a shift that is fitted to measured formation enthalpies.", "The formation energy is relative to bcc Rb, rhombohedral Bi, Mn's fitted energy and Cl₂'s fitted energy.", "Our list of phases has no other structure of this formula, so none was compared.", "In our tests on five chlorides and bromides, the gap in r²SCAN with a U was up to 1.5 eV too narrow.", "With spin–orbit coupling a gap in r²SCAN+U+rVV10 is usually too narrow, so it needn't be nearer the real one than the gap without.", "r²SCAN+U+rVV10 can choose the wrong magnetic order, or give one to a crystal that really has none."], "caution": "Some of these results are doubtful; see the notes after them.", "structure": {"cell": {"a": 6.863, "c": 13.882}, "sites": [["Rb", "2b", 0, 0, 0], ["Bi", "2c", "1/3", "2/3", 0.25], ["Mn", "2d", "2/3", "1/3", 0.25], ["Cl", "12i", 0.0189, 0.3829, 0.6419]], "relaxed_in": "r²SCAN+U+rVV10 (U = 1.7 eV on Mn)", "before_relaxation": {"source": "a calculated one from the Alexandria database", "space_group": "P-31c", "cell": {"a": 6.942, "c": 14.496}, "sites": [["Rb", "2b", 0, 0, 0], ["Bi", "2c", "1/3", "2/3", 0.25], ["Mn", "2d", "2/3", "1/3", 0.25], ["Cl", "12i", 0.0201, 0.3853, 0.6466]]}}, "values": {"formation_energy_eV_per_atom": -1.568, "energy_above_hull_meV_per_atom": 23, "band_gap_eV": 4.06, "gap_is_direct": true, "least_direct_gap_eV": 4.06, "density_g_per_cm3": 3.3, "volume_Å3_per_atom": 31.46, "magnetic_order": "ferromagnetic", "kind_of_order_is_decided_in_this_method": false, "net_moment_μB_per_formula_unit": 5.0, "formation_energy_with_spin_orbit_eV_per_atom": -1.519, "band_gap_with_spin_orbit_eV": 3.03, "dimensions_of_bonding": 3, "is_polar": false, "nearest_neighbours_Å": {"Mn–Cl": 2.55, "Bi–Cl": 2.72, "Rb–Cl": 3.23}, "neighbours": {"Rb": "6 Cl at 3.23 Å [RbCl₆ octahedron, angles 87 to 93°]", "Bi": "6 Cl at 2.72 Å [BiCl₆ octahedron, angles 79 to 97°]", "Mn": "6 Cl at 2.55 Å [MnCl₆ octahedron, angles 86 to 97°]", "Cl": "1 Mn at 2.55 Å, 1 Bi at 2.72 Å (Mn–Cl–Bi 98°) and 1 Rb at 3.23 Å"}, "shortest_distances_of_other_pairs_Å": {"Bi–Mn": 3.96}, "lowest_mixture_of_other_formulas": [{"formula": "RbBi2Cl7", "space_group": "P-1", "share_of_atoms": 0.37, "formation_energy_eV_per_atom": -1.407, "structure_is_by_analogy": true}, {"formula": "MnCl2", "space_group": "R-3m", "share_of_atoms": 0.333, "formation_energy_eV_per_atom": -1.635, "structure_is_from": "the Materials Project"}, {"formula": "Rb2BiCl5", "space_group": "Pnma", "share_of_atoms": 0.296, "formation_energy_eV_per_atom": -1.773, "structure_is_from": "Alexandria"}], "energy_above_that_mixture_meV_per_atom": 23}, "notes_on_the_results": {"notes": ["The lowest orders that were compared lie within 1 meV per magnetic atom of each other, so in this method the crystal would order only below about 10 K, if at all, unless other pairs of spins couple more strongly.", "Through its 6 Cl, Bi shares edges with 3 Mn. Through its 6 Cl, Mn shares edges with 3 Bi. That count leaves out Rb.", "The relaxed crystal is itself among the listed phases, one from Alexandria.", "The magnetic order is undecided, since the lowest states are too close to rank with confidence.", "The gap depends on the order: in r²SCAN+U+rVV10 and on the same k-points, another state, with opposed spins and no net moment, has a gap that is 0.05 eV wider.", "Occupations of the d shells' natural orbitals, out of 1 for each spin, with U = 1.7 eV on Mn: Mn, majority 1.00 × 3, 0.99 × 2 and minority 0.09 × 2, 0.02 × 3.", "The band gap is direct, at Γ. Both edges of the gap belong to the majority spin."]}, "run_times": {"relaxation_and_ground_state": ["The learned potential PET-OMat, first guess at the structure, which DFT may not use (18 atoms): 8 s on 4 vCPUs (Intel Xeon).", "r²SCAN+U+rVV10 single point, 7 runs (spin-polarised): from 6 s (18 atoms, 32 k-points) to 66 s (18 atoms, 75 k-points) on 16 vCPUs, summing to 2.8 min.", "r²SCAN+U+rVV10 single point, 2 runs (18 atoms, 32 k-points, spin-polarised, light settings): 23 to 29 s each on 4 vCPUs (Intel Xeon).", "r²SCAN+U+rVV10 relaxation (18 atoms, 32 k-points, spin-polarised, 6 steps): 21 s on 16 vCPUs (Intel Xeon).", "r²SCAN+U+rVV10 single point with band energies, 3 runs (18 atoms, spin-polarised): from 9 s (12 k-points, bands at 13 k-points) to 39 s (75 k-points, bands at 29 k-points) on 16 vCPUs, summing to 66 s.", "r²SCAN+U+rVV10+SOC single point with band energies, 2 runs (18 atoms, 12 k-points): 27 s (bands at 13 k-points) and 27 s (with a search for the band edges over many further k-points) on 16 vCPUs (Intel Xeon).", "Together these used 86 vCPU-minutes."]}}